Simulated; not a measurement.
{"formula": "BaAuInGe2", "space_group": "I4mm", "property": "electric field gradients and quadrupole couplings", "method": {"name": "r²SCAN", "program": "dft", "known_error": "These runs use's own PAW data, which differ from the ground state's."}, "notes": ["The gradients are for atoms at rest. Vzz is the tensor's principal value of largest size. A coupling is the size of eQVzz/h, for the isotope's tabulated quadrupole moment Q (Stone, IAEA, INDC(NDS)-0833, 2021).", "Spin–orbit coupling is left out, which can move the gradients at and beside Au and In. In our tests it moved some heavy elements' by next to nothing, and Bi's in Bi₂Se₃ by over half."], "caution": "Some of these results are doubtful; see the notes after them.", "structure": {"cell": {"a": 4.786, "c": 10.767}, "sites": [["Ba", "2a", 0, 0, 0], ["Au", "2a", 0, 0, 0.3595], ["In", "2a", 0, 0, 0.6172], ["Ge", "4b", 0, 0.5, 0.2557]], "relaxed_in": "r²SCAN", "starting_structure": "a calculated one from the Open Quantum Materials Database"}, "values": {"sites": {"Ba": {"Vzz_1e21_V_per_m2": 1.93, "asymmetry": 0.0, "isotope": "137Ba", "quadrupole_coupling_size_MHz": 11.0, "highest_NQR_line_MHz": 5.51}, "Au": {"Vzz_1e21_V_per_m2": -1.8, "asymmetry": 0.0, "Vzz_axis": "along c (towards a neighbouring In)", "isotope": "197Au", "quadrupole_coupling_size_MHz": 23.8, "highest_NQR_line_MHz": 11.9}, "In": {"Vzz_1e21_V_per_m2": -5.93, "asymmetry": 0.0, "isotope": "115In", "quadrupole_coupling_size_MHz": 111, "highest_NQR_line_MHz": 18.5}, "Ge": {"Vzz_1e21_V_per_m2": -8.24, "asymmetry": 0.1, "isotope": "73Ge", "quadrupole_coupling_size_MHz": 39.0, "highest_NQR_line_MHz": 6.5}}}, "ground_state": {"method": "r²SCAN", "program": "dft", "energy_above_hull_meV_per_atom": 57, "magnetic_order": "none"}, "notes_on_the_results": {"notes": ["At Au, a coarser mesh of k-points changes the gradient by 10%.", "By Löwdin's projections in the DFT code, Au's d orbitals hold 9.55 electrons, and dxy + dx²−y² − (dxz + dyz)/2 − dz² is −0.06, with z along the axis of Vzz. These counts move charge from anions to cations, so they compare only between sites with like neighbours, and to about 0.03 electron. A positive imbalance makes Vzz more positive, but uneven p orbitals, which aren't counted, often outweigh it.", "The gradient at Au is less sure than the known error says. Those of linear gold(I) were 11 to 38% too small, and those of square-planar gold(III) up to 1.9 mm/s off, most of all where the measured one is near zero.", "At Ba, In and Ge, a coarser mesh of k-points may change the gradient by up to a quarter, or by 0.04 × 10²¹ V/m² where it is small."]}, "run_times": {"this_property": ["r²SCAN single point with electric field gradients (5 atoms, 3,200 k-points): 31 s on 4 vCPUs (Intel Xeon).", "r²SCAN single point with electric field gradients on a coarser k-mesh as a check (5 atoms, 1,600 k-points): 43 s on 4 vCPUs (Intel Xeon).", "r²SCAN single point (5 atoms, 800 k-points): 19 s on 4 vCPUs (AMD EPYC).", "Together these used 6.2 vCPU-minutes."]}}